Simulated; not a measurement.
{"formula": "Y2MnFeSi2", "space_group": "P-4m2", "property": "magnetic moments under pressure", "method": {"name": "r²SCAN, from cells of slightly less and more volume with the shape and atoms relaxed, at 0 K", "program": "dft", "known_error": "In our tests of r²SCAN on three strongly magnetic metals, the net moment's fall with pressure was within 12% of the measured one in two of them, but three times too small in YFe₂, and in 29 crystals whose d ln m/d ln V was 1 or more, another meta-GGA found no magnetic order in half, and typically differed by a factor of two in the rest."}, "notes": ["The remaining notes are on the crystal's structure and ground state.", "r²SCAN puts the magnetic metals Cr, Fe and Co too low in energy beside many of their compounds, so one that has been made can seem unstable, most of all where that element is among its competing phases.", "r²SCAN can give a metal moments that are too large, or that the real one lacks, and can choose the wrong order."], "caution": "The crystal's structure or ground state is in some doubt; see the notes after the results.", "structure": {"cell": {"a": 3.989, "c": 7.05}, "sites": [["Y", "2g", 0, 0.5, 0.3352], ["Mn", "1a", 0, 0, 0], ["Fe", "1b", 0.5, 0.5, 0], ["Si", "2g", 0, 0.5, 0.7854]], "relaxed_in": "r²SCAN", "starting_structure": "a calculated one from the Open Quantum Materials Database"}, "values": {"log_moment_slope_with_log_volume": 0.86, "hydrostatic_bulk_modulus_GPa": 87.0}, "ground_state": {"method": "r²SCAN", "program": "dft", "energy_above_hull_meV_per_atom": 58, "magnetic_order": "antiferromagnetic", "kind_of_order_is_decided_in_this_method": false}, "notes_on_the_results": {"notes": ["With 2% less and more volume (steps of 0.02 in ln V), and the shape and atoms relaxed, in the same magnetic order, the pressure changes by +1.81 and −1.67 GPa, which is a bulk modulus of 87.0 GPa. Each 1% of volume changes a by 0.33% and c by 0.33%.", "The integral of the spin density's size, which is 1.20 μB per atom, changes by −1.77% when squeezed and by +1.66% when stretched, so d ln m/d ln V is 0.86.", "The remaining notes are on the crystal's structure and ground state.", "The magnetic order is undecided, since the lowest states are too close to rank with confidence.", "In its magnetic order, a distortion strains the crystal by up to 0.9% and shifts atoms by up to 0.02 Å, which is averaged out in the structure that is given."]}, "run_times": {"this_property": ["r²SCAN relaxation in a fixed cell, 7 runs (12 atoms, 384 k-points, spin-polarised): from 59 s (1 step) to 3.0 min (4 steps) on 16 vCPUs (AMD EPYC), summing to 14 min."]}}